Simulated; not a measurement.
{"formula": "C15H12N4O", "space_group": "P-1", "property": "effective masses", "method": {"name": "r²SCAN+rVV10 without spin–orbit coupling or phonons, as the bare bands' conductivity masses, averaged over each edge's carriers at 300 K", "program": "The DFT code and BoltzTraP2 26.3.1"}, "notes": ["A carrier's mass is the harmonic mean over directions.", "The distance to the next band is the least at one k-point, among the states within 0.1 eV of the edge.", "A density-of-states mass gives the effective density of states at 300 K, and can lie under the conductivity mass where a band isn't parabolic.", "Values are capped at 50 mₑ. A heavier mass is only rough, and the interpolation's noise can make it far too light.", "Coordinates of k are in the reciprocal axes of the conventional cell.", "The remaining notes are on the crystal's structure and ground state.", "In a crystal of molecules, the gap in r²SCAN+rVV10 was typically 35 to 45% narrower than by G₀W₀ in our tests."], "caution": "Some of these results are doubtful; see the notes after them.", "values": {"electron_mass_mₑ": 13, "electron_masses_by_direction_mₑ": {"along a": 5.1, "at 10° from b": 36, "at 3° from the normal to the ab plane": "over 50"}, "electron_density_of_states_mass_mₑ": 7.0, "effective_density_of_conduction_states_at_300_K_per_cm3": 4.6e+20, "conduction_bottom_at": "zone-boundary point k = (0.5, 0, 0)", "distance_to_the_next_conduction_band_eV": 0.03, "hole_mass_mₑ": 9.3, "hole_masses_by_direction_mₑ": {"at 17° from b": 5.5, "at 9° from a": 9.8, "at 5° from the normal to the ab plane": 25}, "hole_density_of_states_mass_mₑ": 6.4, "effective_density_of_valence_states_at_300_K_per_cm3": 4.1e+20, "valence_top_at": "zone-boundary point k = (0.5, 0, 0.5)", "distance_to_the_next_valence_band_eV": 0.0}, "structure": {"cell": {"a": 3.764, "b": 10.496, "c": 15.216, "alpha": 76.17, "beta": 84.34, "gamma": 81.23}, "sites": [["C", "2i", 0.0435, 0.31, 0.2064], ["C", "2i", 0.092, 0.3398, 0.2889], ["C", "2i", 0.0743, 0.8163, 0.7971], ["C", "2i", 0.1128, 0.4025, 0.1258], ["C", "2i", 0.1988, 0.46, 0.2908], ["C", "2i", 0.1947, 0.906, 0.7196], ["C", "2i", 0.2225, 0.5218, 0.1279], ["C", "2i", 0.2634, 0.5517, 0.2104], ["C", "2i", 0.2627, 0.0428, 0.8178], ["C", "2i", 0.2872, 0.0246, 0.728], ["C", "2i", 0.3181, 0.2605, 0.6434], ["C", "2i", 0.3242, 0.1686, 0.9241], ["C", "2i", 0.3863, 0.6944, 0.4953], ["C", "2i", 0.3993, 0.9107, 0.426], ["C", "2i", 0.4033, 0.1243, 0.6494], ["H", "2i", 0.048, 0.2688, 0.3523], ["H", "2i", 0.0791, 0.379, 0.0619], ["H", "2i", 0.0577, 0.1524, 0.955], ["H", "2i", 0.1596, 0.2976, 0.6976], ["H", "2i", 0.2113, 0.8834, 0.6532], ["H", "2i", 0.2337, 0.4825, 0.3551], ["H", "2i", 0.2755, 0.5919, 0.0645], ["H", "2i", 0.2977, 0.6201, 0.5526], ["H", "2i", 0.3194, 0.0142, 0.4277], ["H", "2i", 0.3507, 0.6448, 0.2121], ["H", "2i", 0.3695, 0.2698, 0.9192], ["H", "2i", 0.4751, 0.9013, 0.036], ["O", "2i", 0.3581, 0.1536, 0.8315], ["N", "2i", 0.0563, 0.8428, 0.879], ["N", "2i", 0.1541, 0.9543, 0.889], ["N", "2i", 0.2941, 0.8215, 0.4983], ["N", "2i", 0.4222, 0.3509, 0.5719]], "relaxed_in": "r²SCAN+rVV10", "starting_structure": "a measured one from the Crystallography Open Database"}, "ground_state": {"method": "r²SCAN+rVV10", "program": "dft", "energy_above_hull_meV_per_atom": 270, "magnetic_order": "none"}, "notes_on_the_results": {"notes": ["The conduction band comes within 0.02 eV of its bottom at the zone-boundary point k = (0.5, 0, 0.5) too.", "Electrons, whose edge lies at the zone-boundary point k = (0.5, 0, 0): 5.13 mₑ along a, 35.6 at 10° from b and 210 at 3° from the normal to the ab plane, with a harmonic mean of 13.2. Their band comes within 0.02 eV of that edge at the zone-boundary point k = (0.5, 0, 0.5), where the gap counts as direct. Their density-of-states mass, with all bands and valleys, is 6.95 mₑ. At the edge's own wavevector, the next band lies 0.12 eV higher. Among the states within 0.1 eV of the edge, that vertical distance falls to about 0.03 eV.", "HSE06 puts the valence top at zone-boundary point k = (0.5, 0, 0), so the holes' masses may differ from these."], "on_the_method": {"known_error": "We have no test on crystals of molecules or on bands as narrow as its electrons' and holes', whose masses depend strongly on the functional, and whose real carriers often hop as small polarons."}}, "run_times": {"this_property": ["r²SCAN+rVV10 single point with band energies, 4 runs (64 atoms, 20 k-points): from 20 s (bands at 58 k-points) to 99 s (bands at 320 k-points) on 16 vCPUs (Intel Xeon), summing to 3.8 min.", "BoltzTraP2, band interpolation and Boltzmann transport (64 atoms, 9 bands, 166 irreducible k-points): 2 s on 4 vCPUs (AMD EPYC).", "Together these used 61 vCPU-minutes."]}}